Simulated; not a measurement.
{"formula": "Rh2GeSb", "space_group": "Pmc2_1", "property": "optical response and colour of a metal", "method": {"name": "r²SCAN", "program": "dft", "known_error": "In our tests on 21 metals, its reflectance near 633 nm missed the measured one by 4 percentage points in the median, but by 19 to 28 in copper, TiN and AuAl₂, and in an earlier test by 38 in VN."}, "notes": ["The spectrum is that of independent particles, without local fields or spin–orbit coupling. The free electrons' damping isn't calculated, but taken as 0.1 eV. The transitions between bands are smeared by 0.1 eV, and their lifetimes, which would smooth peaks and dips, are left out.", "A reflectance is a flat surface's at normal incidence, and the colour is that of its mirror reflection in daylight. They and ε are means over polarisations. The film is free-standing and has that mean ε, and the sunlight is AM1.5G. The sphere is far smaller than the wavelength, and a value for a range is a mean over photon energy.", "The lowest plasmon is taken as the first energy at which ε₁ rises through zero with an ε₂ under 2, or under 5 if that zero is sharp. The strongest peak of energy loss can lie far higher. Over 8 eV ε₁ often grazes zero, so the plasmon can be many eV wide, and another zero could have counted. Its energy hasn't been tested against measurement."], "values": {"unscreened_plasma_energy_of_free_electrons_eV": 3.6, "least_unscreened_plasma_energy_over_polarisations_eV": 2.62, "polarisation_of_plasmon_and_onset": "along a", "lowest_plasmon_eV": 19.69, "interband_onset_eV": null, "reflectance_percent": {"450 nm": 49, "550 nm": 54, "633 nm": 51, "650 nm": 51}, "permittivity_at_633_nm": {"ε1": 14, "ε2": 23}, "interband_ε2": {"0.5 eV": 7.1, "0.75 eV": 9.4, "1 eV": 14, "1.25 eV": 17, "1.5 eV": 19, "2 eV": 24, "3 eV": 15, "5 eV": 12}, "colour_CIELAB": {"L*": 78, "a*": -1, "b*": 4, "C*": 4}, "sunlight_absorbed_by_an_opaque_piece_percent": 50, "daylight_through_a_10_nm_film_percent": 20, "width_of_hyperbolic_range_eV": 0.1, "absorption_of_a_small_sphere_in_water_um2_per_um3": {"400 to 700 nm": 11, "700 to 1350 nm": 3.2}, "mean_interband_ε2_from_800_to_2500_nm": 13}, "structure": {"cell": {"a": 3.705, "b": 6.448, "c": 5.701}, "sites": [["Rh", "2a", 0, 0.0697, 0], ["Rh", "2b", 0.5, 0.4627, 0.0103], ["Ge", "2a", 0, 0.3474, 0.7163], ["Sb", "2b", 0.5, 0.1655, 0.3215]], "relaxed_in": "r²SCAN", "starting_structure": "a calculated one from the Open Quantum Materials Database"}, "ground_state": {"method": "r²SCAN", "program": "dft", "energy_above_hull_meV_per_atom": 15, "magnetic_order": "none"}, "notes_on_the_results": {"notes": ["The free electrons' plasma energy is 3.60 eV (4.9 along a, 2.8 along b and 2.6 along c). The plasmon is given for light polarised along a, where the crystal conducts best. That polarisation's ε₁ first rises through zero at 0.82 eV, but with an ε₂ of 12 that is too damped to count as a plasmon. The lowest zero that is sharp, or has little loss, is the plasmon at 19.69 eV.", "Up to 8 eV, the mean ε₂ of the transitions between bands has a local peak of 26 at 2.1 eV. For light polarised along a, the ε₂ of the transitions between bands is already over 1 at 0.3 eV, the lowest energy that is looked at, so no onset is given. A clear window, in which it stays under 1 just above the plasmon, is looked for only where the plasmon lies under 5 eV.", "At 633 nm, depending on the polarisation, it reflects 51% along a, 56% along b and 47% along c, a contrast of 8 points by the unrounded values.", "The absorption of a small sphere of it in water has no strong, clear peak between 0.5 and 5 eV, but rises to 41 μm² per μm³ by 5 eV. The sphere's plasmon needs ε₁ near −3.5 and a small ε₂.", "From 0.62 eV to 0.72 eV the crystal is hyperbolic: ε₁ is negative for one polarisation and positive for another, and in both larger in size than ε₂. The loss matters least at 0.68 eV, where ε is −19 + 13i along a, 17 + 17i along b and 9.0 + 6.1i along c. Its lower end is set by the positive ε₁, and just beyond it ε is 5.6 + 5.9i along c. Its upper end is set by the negative ε₁, and just beyond it ε is −11 + 12i along a.", "The remaining notes are on the crystal's structure and ground state.", "The crystal lies 15 meV per atom above another structure of this formula, one built by analogy with a form of Rh₂GeP, in space group P2_1/c."]}, "run_times": {"this_property": ["r²SCAN single point with independent-particle optics (8 atoms, 432 k-points, 61 empty bands): 37 min on 4 vCPUs (AMD EPYC)."]}}